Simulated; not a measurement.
{"formula": "ScMoFe4", "space_group": "F-43m", "property": "magnetocrystalline anisotropy and orbital moments", "method": {"name": "r²SCAN with spin–orbit coupling, by second variation with a local stand-in for r²SCAN's exchange–correlation kernel in the spins' response", "program": "dft", "known_error": "We haven't tested its orbital moments against measurements."}, "notes": ["Orbital moments are means over a site's atoms, within atomic spheres, in second variation, and positive where parallel to the atom's spin.", "The finest k-mesh has 512 points, with 57 empty bands and a smearing of 0.1 eV.", "The remaining notes are on the crystal's structure and ground state.", "r²SCAN puts the magnetic metals Cr, Fe and Co too low in energy beside many of their compounds, so one that has been made can seem unstable, most of all where that element is among its competing phases.", "r²SCAN can give a metal moments that are too large, or that the real one lacks, and can choose the wrong order."], "values": {"anisotropy_constant_MJ_per_m3": null, "spin_magnetisation_T": 1.18, "orbital_moments_μB": {"spins along a": {"Sc": -0.004, "Mo": 0.049, "Fe": 0.039}}}, "structure": {"cell": {"a": 6.902}, "sites": [["Sc", "4a", 0, 0, 0], ["Mo", "4c", 0.25, 0.25, 0.25], ["Fe", "16e", 0.6248, 0.6248, 0.6248]], "relaxed_in": "r²SCAN", "starting_structure": "a calculated one from the Alexandria database"}, "ground_state": {"method": "r²SCAN", "program": "dft", "energy_above_hull_meV_per_atom": 149, "magnetic_order": "ferrimagnetic"}, "notes_on_the_results": {"notes": ["Spin–orbit coupling is added to the collinear state by second variation. In r²SCAN the spin moments within atomic spheres are Sc −0.34, Mo −0.64, Fe 2.53 μB.", "The crystal and its order are cubic, so to second order in the coupling no direction is favoured. The fourth-order constant that is left isn't calculated. In a metal it is usually some hundredths of a MJ/m³, but can be much more where an atom has a large orbital moment."]}, "run_times": {"this_property": ["r²SCAN single point with force-theorem magnetic anisotropy (6 atoms, 8×8×8 k-mesh, spin-polarised): 87 s on 4 vCPUs (Intel Xeon)."]}}